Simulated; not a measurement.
{"formula": "Sr5Ag2Sn", "space_group": "I4/mcm", "property": "electric field gradients and quadrupole couplings", "method": {"name": "r²SCAN", "program": "dft", "known_error": "In our tests on 74 crystals, 83 quadrupole couplings of various elements lay typically 10% from the measured ones, and within 25% four times in five, though small ones can be far off."}, "notes": ["The gradients are for atoms at rest. Vzz is the tensor's principal value of largest size. A coupling is the size of eQVzz/h, for the isotope's tabulated quadrupole moment Q (Stone, IAEA, INDC(NDS)-0833, 2021). A site's number counts its element's sites in the structure's order.", "Spin–orbit coupling is left out, which can move the gradients at and beside Sn. In our tests it moved some heavy elements' by next to nothing, and Bi's in Bi₂Se₃ by over half."], "caution": "Some of these results are doubtful; see the notes after them.", "values": {"sites": {"Sr1": {"Vzz_1e21_V_per_m2": 1.86, "asymmetry": 0.0, "Vzz_axis": "along c", "isotope": "87Sr", "quadrupole_coupling_size_MHz": 13.7, "highest_NQR_line_MHz": 2.28}, "Sr2": {"Vzz_1e21_V_per_m2": 1.74, "asymmetry": 0.08, "Vzz_axis": "towards a neighbouring Ag", "isotope": "87Sr", "quadrupole_coupling_size_MHz": 12.9, "highest_NQR_line_MHz": 2.14}, "Ag": {"Vzz_1e21_V_per_m2": -3.89, "asymmetry": 0.38}, "Sn": {"Vzz_1e21_V_per_m2": 1.91, "asymmetry": 0.0}}}, "structure": {"cell": {"a": 8.533, "c": 15.897}, "sites": [["Sr", "4c", 0, 0, 0], ["Sr", "16l", 0.1757, 0.6757, 0.1432], ["Ag", "8h", 0.3845, 0.8845, 0], ["Sn", "4a", 0, 0, 0.25]], "relaxed_in": "r²SCAN", "starting_structure": "a calculated one from the Alexandria database"}, "ground_state": {"method": "r²SCAN", "program": "dft", "energy_above_hull_meV_per_atom": 25, "magnetic_order": "none"}, "notes_on_the_results": {"notes": ["At Ag and Sn, a coarser mesh of k-points may change the gradient by up to a quarter, or by 0.04 × 10²¹ V/m² where it is small."]}, "run_times": {"this_property": ["r²SCAN single point with electric field gradients (16 atoms, 392 k-points): 20 s on 16 vCPUs (AMD EPYC).", "r²SCAN single point with electric field gradients (16 atoms, 144 k-points): 46 s on 4 vCPUs (AMD EPYC).", "Together these used 8.4 vCPU-minutes."]}}